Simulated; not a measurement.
{"molecule": "PMe2(NiPr2)", "what": "How (diisopropylamino)dimethylphosphine ionises, takes up an electron and breaks into ions, in the gas", "formula": "C8H20NP", "ligands": {"Me": "methyl", "NiPr2": "diisopropylamido"}, "about": "Each species is calculated as one molecule in vacuum, in its lowest form found. Molecules are chosen to fill series, and some have never been made.", "series": ["The ions of MMe2(NiPr2), in the gas", "The ions of P(NiPr2)X2, in the gas", "The ions of PMe2X, in the gas", "Ions by the loss of Me from MMe2(NiPr2), in the gas", "Ions by the loss of X from P(NiPr2)X2, in the gas", "Ions by the loss of Me from PMe2X, in the gas", "Ions by the loss of NiPr2 from MMe2(NiPr2), in the gas", "Ions by the loss of NiPr2 from P(NiPr2)X2, in the gas", "Ions by the loss of X from PMe2X, in the gas"], "method": {"program": "PySCF 2.15.1, with density fitting. Our own code converges most of its orbitals, by direct minimisation, moves the atoms, and does some of its sums in a faster order.", "structures": "Relaxed in ωB97X-D3(BJ) and def2-TZVP (def2-SVP on C and H past 12 atoms), with core potentials beyond Kr, and with diffuse s and p functions for an anion. Differences of its forces gave the harmonic vibrations. Hirshfeld's charges and spins rest on spherical, spin-restricted Hartree–Fock atoms in their ground configurations, with fractional fillings.", "search": "A neutral's shapes, conformers and spins were searched with the learned potential OrbMol-v2, and then with DFT. Each ion was relaxed in its likely spins, first in def2-SVP, from the neutral's structure, from forms that the potential proposed and, with up to 8 atoms, from stretched and bent ones. NiPr2⁺ also started with a hydrogen moved on to the radical's N, O or S. An ion is given in the lowest form that any start reached, even if its bonds changed. Other isomers weren't searched for, and may lie lower.", "energies": "Differences of single points on those structures, with all electrons and scalar relativity (X2C), in x2c-TZVPPall with diffuse s, p and d functions (on H, x2c-TZVPall with a diffuse s). Each electronic state is the lowest found in ωB97X-D3(BJ), and the other methods start from it. Open shells are unrestricted, and so is a singlet where that was found to lower it. The main method is ωB97M-V, whose VV10 term is added after convergence, and B2GP-PLYP is a double hybrid. Each species has the spin that is lowest in ωB97M-V, unless all three other functionals put another lower. PBE0, and r²SCAN more so, tend to spread a hole or an extra electron too widely, which makes such ions too stable. An anion counts only if it holds its electron, in ωB97M-V and at its own structure, since the energy of one that doesn't depends on the basis.", "shared_terms": "Every method's value includes the same spin–orbit shift, from two-component X2C with Boettger's screening, in a split-valence basis, with 30% exact and 70% non-collinear Slater exchange, whose spin part is scaled where a transition metal's spin would otherwise change. In tests that scaling itself lowered a state by up to 0.14 eV (2% of an ionisation energy), and which states had it isn't recorded. The shift can also miss much of a degenerate level's lowering, which matters most in small radicals of heavy metals. Adiabatic values and thresholds are for 0 K, with the same unscaled zero-point energies. Vertical ones have none. An affinity is positive where the anion lies below the neutral.", "neutrals_whose_search_was_refined_in_PBE0-D3(BJ)_in_dft": ["PMe2(NiPr2)", "CH3", "PMe2", "NiPr2"]}, "checks_against_measurements": ["On 58 measured vertical ionisation energies of main-group molecules (all closed-shell, and mostly halides, hydrides and organics), ωB97M-V is off by a mean of 0.14 eV (1.3%), which passes the limit of 3% that was set beforehand, as do its trends. It had no case like this one, so this counts as unchecked.", "On 34 measured adiabatic ionisation energies of main-group molecules (mostly small hydrides, halides and alkyls, and none of Ga, In, Sn or Zn), ωB97M-V is off by a mean of 0.16 eV (1.6%), which passes the limit of 3% that was set beforehand, as do its trends. It had no case like this one, so this counts as unchecked.", "On 16 measured thresholds of dissociative ionisation (of halomethanes, three hydrides and three carbonyls), ωB97M-V is off by a mean of 0.25 eV (2.1%), which passes the limit of 3% that was set beforehand, as do its trends. It had no case like this one, so this counts as unchecked.", "Vertical affinities and the other thresholds have no check of their own."], "check_of_the_search": "120 of these molecules, of up to 25 atoms, were drawn at random and calculated again from other starts, with twice the search. Of 63 main-group ones, 59 kept their ionisation energies and adiabatic affinity within 0.05 eV (about 0.5% of an ionisation energy), and in 1 a value changed by over 0.2 eV or only one search found the ion. Of 57 with a transition metal, 54 kept their ionisation energies and adiabatic affinity within 0.05 eV (about 0.5% of an ionisation energy), and in none a value changed by over 0.2 eV or only one search found the ion.", "check_in_a_second_code": "Psi4 1.11 repeated ωB97M-V's single points for 56 small molecules drawn at random, from its own first guess and with no search for the electronic state. Of 99 adiabatic ionisation energies and affinities, 88 agree within 0.02 eV (about 0.2% of an ionisation energy, or 1% of an affinity), and 9 differ by over 0.1 eV. In 8 of those Psi4's total energies are the higher, as they would be if it stopped in a higher state. The median difference is 0.3 meV. ", "ionisation": {"vertical_ionisation_energy": {"eV": {"ωB97M-V": 7.77, "PBE0-D3(BJ)": 7.56, "r²SCAN-D4": 7.45, "B2GP-PLYP-D3(BJ)": 7.73}, "agreement": "They agree on its sign, and span 0.32 eV (4% of ωB97M-V's).", "of_which_eV": {"spin–orbit": 0.0}}, "adiabatic_ionisation_energy": {"eV": {"ωB97M-V": 7.05, "PBE0-D3(BJ)": 6.83, "r²SCAN-D4": 6.74, "B2GP-PLYP-D3(BJ)": 6.91}, "agreement": "They agree on its sign, and span 0.31 eV (4% of ωB97M-V's).", "of_which_eV": {"zero-point": 0.04, "spin–orbit": 0.0}}, "the_ion's_relaxation_from_the_neutral's_structure_in_ωB97M-V_eV": -0.77, "the_orbital_that_is_emptied_in_ωB97M-V": {"percent_on": {"N 2p": 69, "C 2p": 21, "C 2s": 4}, "rms_radius_Å": 1.7, "without_that_electron_it_is_a": "doublet"}}, "attachment": {"notes": ["At the neutral's structure, PMe2(NiPr2)⁻ isn't bound in these calculations, so no vertical affinity is given.", "No form of PMe2(NiPr2)⁻ was found that holds its electron and lies less than 1 eV above PMe2(NiPr2), in ωB97X-D3(BJ) and without zero-point energy."]}, "breaking": {"a_threshold_is": "The least energy that an electron has to bring, for two parts at rest in their lowest forms. An ion can appear later than that, since no barrier or rate of breaking is calculated, and attachment happens only at the molecule's resonances, which aren't calculated either. A negative threshold means that the step gives out energy. To break a bond into neutrals or an ion pair, an electron usually has to excite the molecule first, which can take several eV more than the energy given. Only the breaks that are listed were calculated, and another, such as one within a ligand or the loss of H2 or HX, may need less.", "breaks": [{"parts": [{"species": "PMe(NiPr2)", "name": "(diisopropylamido)(methyl)phosphorus", "spins": {"PMe(NiPr2)": "doublet", "PMe(NiPr2)⁺": "singlet", "PMe(NiPr2)⁻": "singlet"}, "in_ωB97M-V_eV": {"adiabatic ionisation energy": 5.84, "adiabatic electron affinity": 0.62}}, {"species": "CH3", "name": "methyl radical", "spins": {"CH3": "doublet", "CH3⁺": "singlet", "CH3⁻": "singlet"}, "in_ωB97M-V_eV": {"adiabatic ionisation energy": 9.74, "adiabatic electron affinity": 0.05}}], "thresholds": [{"bond dissociation energy at 0 K": "PMe2(NiPr2) → PMe(NiPr2) + CH3", "eV": {"ωB97M-V": 3.05, "PBE0-D3(BJ)": 2.92, "r²SCAN-D4": 2.71, "B2GP-PLYP-D3(BJ)": 2.91}, "agreement": "They agree on its sign, and span 0.34 eV (11% of ωB97M-V's).", "of_which_eV": {"zero-point": -0.23, "spin–orbit": 0.0}}, {"dissociative ionisation": "e⁻ + PMe2(NiPr2) → PMe(NiPr2)⁺ + CH3 + 2 e⁻", "eV": {"ωB97M-V": 8.89, "PBE0-D3(BJ)": 8.89, "r²SCAN-D4": 8.67, "B2GP-PLYP-D3(BJ)": 8.74}, "agreement": "They agree on its sign, and span 0.22 eV (2% of ωB97M-V's).", "of_which_eV": {"zero-point": -0.19, "spin–orbit": 0.0}, "dissociation_energy_of_PMe2(NiPr2)⁺_into_these_in_ωB97M-V_eV": 1.84}, {"dissociative ionisation": "e⁻ + PMe2(NiPr2) → PMe(NiPr2) + CH3⁺ + 2 e⁻", "eV": {"ωB97M-V": 12.79, "PBE0-D3(BJ)": 12.91, "r²SCAN-D4": 12.86, "B2GP-PLYP-D3(BJ)": 12.69}, "agreement": "They agree on its sign, and span 0.22 eV (2% of ωB97M-V's).", "of_which_eV": {"zero-point": -0.19, "spin–orbit": 0.0}, "dissociation_energy_of_PMe2(NiPr2)⁺_into_these_in_ωB97M-V_eV": 5.74}, {"dissociative attachment": "e⁻ + PMe2(NiPr2) → PMe(NiPr2)⁻ + CH3", "eV": {"ωB97M-V": 2.43, "PBE0-D3(BJ)": 2.39, "r²SCAN-D4": 2.19, "B2GP-PLYP-D3(BJ)": 2.37}, "agreement": "They agree on its sign, and span 0.24 eV (10% of ωB97M-V's).", "of_which_eV": {"zero-point": -0.32, "spin–orbit": 0.0}}, {"dissociative attachment": "e⁻ + PMe2(NiPr2) → PMe(NiPr2) + CH3⁻", "eV": {"ωB97M-V": 3.0, "PBE0-D3(BJ)": 2.99, "r²SCAN-D4": 2.84, "B2GP-PLYP-D3(BJ)": 2.96}, "agreement": "They agree on its sign, and span 0.16 eV (5% of ωB97M-V's).", "of_which_eV": {"zero-point": -0.26, "spin–orbit": 0.0}}, {"ion pair": "e⁻ + PMe2(NiPr2) → PMe(NiPr2)⁺ + CH3⁻ + e⁻", "eV": {"ωB97M-V": 8.83, "PBE0-D3(BJ)": 8.96, "r²SCAN-D4": 8.8, "B2GP-PLYP-D3(BJ)": 8.79}, "agreement": "They agree on its sign, and span 0.17 eV (2% of ωB97M-V's).", "of_which_eV": {"zero-point": -0.22, "spin–orbit": 0.0}}]}, {"parts": [{"species": "PMe2", "name": "dimethylphosphorus", "spins": {"PMe2": "doublet", "PMe2⁺": "singlet", "PMe2⁻": "singlet"}, "in_ωB97M-V_eV": {"adiabatic ionisation energy": 7.76, "adiabatic electron affinity": 0.6}}, {"species": "NiPr2", "name": "diisopropylaminyl radical", "spins": {"NiPr2": "doublet", "NiPr2⁺": "singlet", "NiPr2⁻": "singlet"}, "in_ωB97M-V_eV": {"adiabatic ionisation energy, to NiPr2⁺ (rearranged)": 4.59, "adiabatic electron affinity": 0.74}, "notes": ["NiPr2⁺ has 1 stretched or broken C–H bond (1.97 Å) and 1 new N–H contact at a bonding distance (1.02 Å).", "In the search's def2-SVP, the lowest form with the neutral's bonds is a triplet 3.8 eV higher, which may not be a minimum."]}], "thresholds": [{"bond dissociation energy at 0 K": "PMe2(NiPr2) → PMe2 + NiPr2", "eV": {"ωB97M-V": 2.97, "PBE0-D3(BJ)": 2.77, "r²SCAN-D4": 2.56, "B2GP-PLYP-D3(BJ)": 2.89}, "agreement": "They agree on its sign, and span 0.41 eV (14% of ωB97M-V's).", "of_which_eV": {"zero-point": -0.16, "spin–orbit": 0.0}}, {"dissociative ionisation": "e⁻ + PMe2(NiPr2) → PMe2⁺ + NiPr2 + 2 e⁻", "eV": {"ωB97M-V": 10.74, "PBE0-D3(BJ)": 10.75, "r²SCAN-D4": 10.6, "B2GP-PLYP-D3(BJ)": 10.81}, "agreement": "They agree on its sign, and span 0.21 eV (2% of ωB97M-V's).", "of_which_eV": {"zero-point": -0.21, "spin–orbit": 0.0}, "dissociation_energy_of_PMe2(NiPr2)⁺_into_these_in_ωB97M-V_eV": 3.69}, {"dissociative ionisation": "e⁻ + PMe2(NiPr2) → PMe2 + NiPr2⁺ (rearranged) + 2 e⁻", "eV": {"ωB97M-V": 7.57, "PBE0-D3(BJ)": 7.42, "r²SCAN-D4": 7.3, "B2GP-PLYP-D3(BJ)": 7.47}, "agreement": "They agree on its sign, and span 0.27 eV (4% of ωB97M-V's).", "of_which_eV": {"zero-point": -0.08, "spin–orbit": 0.0}, "dissociation_energy_of_PMe2(NiPr2)⁺_into_these_in_ωB97M-V_eV": 0.52}, {"dissociative attachment": "e⁻ + PMe2(NiPr2) → PMe2⁻ + NiPr2", "eV": {"ωB97M-V": 2.37, "PBE0-D3(BJ)": 2.3, "r²SCAN-D4": 2.1, "B2GP-PLYP-D3(BJ)": 2.38}, "agreement": "They agree on its sign, and span 0.28 eV (12% of ωB97M-V's).", "of_which_eV": {"zero-point": -0.2, "spin–orbit": 0.0}}, {"dissociative attachment": "e⁻ + PMe2(NiPr2) → PMe2 + NiPr2⁻", "eV": {"ωB97M-V": 2.24, "PBE0-D3(BJ)": 2.14, "r²SCAN-D4": 1.9, "B2GP-PLYP-D3(BJ)": 2.15}, "agreement": "They agree on its sign, and span 0.34 eV (15% of ωB97M-V's).", "of_which_eV": {"zero-point": -0.26, "spin–orbit": 0.0}}, {"ion pair": "e⁻ + PMe2(NiPr2) → PMe2⁻ + NiPr2⁺ (rearranged) + e⁻", "eV": {"ωB97M-V": 6.96, "PBE0-D3(BJ)": 6.94, "r²SCAN-D4": 6.85, "B2GP-PLYP-D3(BJ)": 6.96}, "agreement": "They agree on its sign, and span 0.11 eV (2% of ωB97M-V's).", "of_which_eV": {"zero-point": -0.11, "spin–orbit": 0.0}}]}], "notes": ["In ωB97M-V the lowest dissociative ionisation here is e⁻ + PMe2(NiPr2) → PMe2 + NiPr2⁺ (rearranged) + 2 e⁻, at 7.57 eV. It's the lowest in the other methods too.", "Of the thresholds given, the lowest whose ion keeps its own bonds is e⁻ + PMe2(NiPr2) → PMe(NiPr2)⁺ + CH3 + 2 e⁻, at 8.89 eV.", "In ωB97M-V the lowest dissociative attachment here is e⁻ + PMe2(NiPr2) → PMe2 + NiPr2⁻, at 2.24 eV. It's the lowest in the other methods too."]}, "structures": [{"species": "PMe2(NiPr2)", "spin": "singlet", "in_ωB97X-D3(BJ)": {"parts": [{"part": "P", "count": 1, "Hirshfeld_charge_e": 0.14}, {"part": "Me", "count": 2, "distances_Å": {"P–C": 1.84}, "Hirshfeld_charge_e": -0.04}, {"part": "NiPr2", "count": 1, "distances_Å": {"P–N": 1.691}, "Hirshfeld_charge_e": -0.06}], "angles_degrees": {"C–P–C": [99], "C–P–N": [104]}, "zero_point_energy_eV": 7.431, "atoms_Å": "P 0.000 0.000 0.000; C 0.045 -1.130 1.451; H -0.706 -1.935 1.404; H -0.136 -0.541 2.364; H 1.046 -1.579 1.528; C -1.784 0.444 0.046; H -1.977 1.043 0.951; H -2.025 1.064 -0.831; H -2.454 -0.430 0.061; C 0.908 0.558 -3.053; C 1.140 -0.780 -2.345; C 2.557 -0.880 -1.773; N 0.116 -1.045 -1.324; C -0.747 -2.212 -1.503; C -1.623 -2.099 -2.756; C 0.039 -3.527 -1.469; H -0.099 0.592 -3.495; H 1.648 0.716 -3.854; H 0.997 1.390 -2.336; H 1.034 -1.574 -3.101; H 2.718 -1.865 -1.308; H 3.314 -0.738 -2.562; H 2.715 -0.107 -1.004; H -1.428 -2.225 -0.638; H -2.216 -1.172 -2.728; H -1.015 -2.087 -3.675; H -2.315 -2.954 -2.828; H -0.641 -4.392 -1.531; H 0.618 -3.606 -0.536; H 0.743 -3.599 -2.314"}}, {"species": "PMe2(NiPr2)⁺", "spin": "doublet", "⟨S²⟩_in_ωB97M-V": 0.76, "starts_relaxed": {"by the learned potential": 30, "by DFT": 2}, "in_ωB97X-D3(BJ)": {"parts": [{"part": "P", "count": 1, "Hirshfeld_charge_e": 0.39, "Hirshfeld_spin": 0.48}, {"part": "Me", "count": 2, "distances_Å": {"P–C": 1.806}, "Hirshfeld_charge_e": 0.12, "Hirshfeld_spin": 0.07}, {"part": "NiPr2", "count": 1, "distances_Å": {"P–N": 1.645}, "Hirshfeld_charge_e": 0.37, "Hirshfeld_spin": 0.36}], "angles_degrees": {"C–P–C": [106], "C–P–N": [110, 112]}, "zero_point_energy_eV": 7.474, "atoms_Å": "P 0.000 0.000 0.000; C 0.963 1.476 -0.395; H 1.922 1.120 -0.800; H 1.174 2.079 0.497; H 0.452 2.085 -1.157; C 0.114 -1.080 -1.443; H -0.305 -0.578 -2.328; H 1.185 -1.273 -1.603; H -0.389 -2.039 -1.277; C -3.219 -0.841 -1.044; C -2.659 -0.596 0.357; C -2.260 -1.873 1.096; N -1.556 0.413 0.339; C -1.825 1.699 1.049; C -2.059 1.478 2.543; C -2.964 2.449 0.358; H -3.453 0.107 -1.548; H -4.151 -1.419 -0.961; H -2.533 -1.417 -1.680; H -3.451 -0.117 0.946; H -3.137 -2.530 1.187; H -1.896 -1.646 2.109; H -1.482 -2.443 0.567; H -0.918 2.306 0.937; H -2.164 2.453 3.041; H -2.978 0.907 2.741; H -1.211 0.948 3.004; H -3.080 3.436 0.828; H -3.926 1.924 0.455; H -2.752 2.601 -0.711"}}], "run_times": ["ωB97X-D3(BJ) relaxations of a neutral species, with its vibrations, and its single points in four functionals and with spin–orbit coupling, and its ions at that structure, its Hartree–Fock orbitals and its dipole in small fields, in PySCF (30 atoms): 1,037 s on 16 vCPUs (AMD EPYC).", "search over the ions' shapes, conformers and spins, with the learned potential OrbMol-v2, 5 runs (4 to 30 atoms): 24 to 314 s each on 4 vCPUs (AMD EPYC).", "ωB97X-D3(BJ) relaxations of a cation, with its vibrations, and its single points in four functionals and with spin–orbit coupling, in PySCF (30 atoms): 1,490 s on 16 vCPUs (AMD EPYC).", "ωB97X-D3(BJ) relaxations of an anion, in PySCF (30 atoms): 200 s on 16 vCPUs (Intel Xeon).", "search over shapes, conformers and spins, with the learned potential OrbMol-v2 (26 atoms): 112 s on 4 vCPUs (AMD EPYC).", "ωB97X-D3(BJ) relaxations of a neutral species, with its vibrations, and its single points in four functionals and with spin–orbit coupling, and its ions at that structure, its Hartree–Fock orbitals and its dipole in small fields, in PySCF, 2 runs (21 to 26 atoms): 1,342 to 2,326 s each on 8 vCPUs (AMD EPYC).", "ωB97X-D3(BJ) relaxations of a cation, with its vibrations, and its single points in four functionals and with spin–orbit coupling, in PySCF, 2 runs (21 to 26 atoms): 975 to 1,078 s each on 8 vCPUs (AMD EPYC, Intel Xeon).", "ωB97X-D3(BJ) relaxations of an anion, with its vibrations, and its single points in four functionals and with spin–orbit coupling, in PySCF, 2 runs (21 to 26 atoms): 511 to 1,887 s each on 8 vCPUs (AMD EPYC).", "ωB97X-D3(BJ) relaxations of a neutral species, with its vibrations, and its single points in four functionals and with spin–orbit coupling, and its ions at that structure, its Hartree–Fock orbitals and its dipole in small fields, in PySCF, 2 runs (4 to 9 atoms): 35 to 275 s each on 4 vCPUs (AMD EPYC).", "ωB97X-D3(BJ) relaxations of a cation, with its vibrations, and its single points in four functionals and with spin–orbit coupling, in PySCF, 2 runs (4 to 9 atoms): 17 to 195 s each on 4 vCPUs (AMD EPYC).", "ωB97X-D3(BJ) relaxations of an anion, with its vibrations, and its single points in four functionals and with spin–orbit coupling, in PySCF, 2 runs (4 to 9 atoms): 29 to 225 s each on 4 vCPUs (AMD EPYC, Intel Xeon)."]}